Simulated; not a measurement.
{"formula": "C30H30ClNO6S", "space_group": "P1", "property": "electric field gradients and quadrupole couplings", "method": {"name": "r²SCAN+rVV10", "program": "dft", "known_error": "In our tests on 74 crystals, 83 quadrupole couplings of various elements lay typically 10% from the measured ones, and within 25% four times in five, though small ones can be far off."}, "notes": ["The gradients are for atoms at rest. Vzz is the tensor's principal value of largest size. A coupling is the size of eQVzz/h, for the isotope's tabulated quadrupole moment Q (Stone, IAEA, INDC(NDS)-0833, 2021). A site's number counts its element's sites in the structure's order.", "Our tests had no ²H, and no ¹⁴N in a molecule. Where water or a CH₃, NH₃ or NH₄ group turns, a measured coupling is an average, and can be far smaller.", "The remaining notes are on the crystal's structure and ground state.", "In a crystal of molecules, the gap in r²SCAN+rVV10 was typically 35 to 45% narrower than by G₀W₀ in our tests."], "caution": "Some of these results are doubtful; see the notes after them.", "values": {"sites": {"C1": {"Vzz_1e21_V_per_m2": 3.66, "asymmetry": 0.14}, "C2": {"Vzz_1e21_V_per_m2": -2.34, "asymmetry": 0.49}, "C3": {"Vzz_1e21_V_per_m2": 4.9, "asymmetry": 0.18}, "C4": {"Vzz_1e21_V_per_m2": 0.68, "asymmetry": 0.12}, "C5": {"Vzz_1e21_V_per_m2": -2.06, "asymmetry": 0.28}, "C6": {"Vzz_1e21_V_per_m2": -0.86, "asymmetry": 0.37}, "C7": {"Vzz_1e21_V_per_m2": 2.85, "asymmetry": 0.05}, "C8": {"Vzz_1e21_V_per_m2": 3.12, "asymmetry": 0.22}, "C9": {"Vzz_1e21_V_per_m2": 0.83, "asymmetry": 0.84}, "C10": {"Vzz_1e21_V_per_m2": 3.05, "asymmetry": 0.29}, "C11": {"Vzz_1e21_V_per_m2": 2.27, "asymmetry": 0.5}, "C12": {"Vzz_1e21_V_per_m2": 1.86, "asymmetry": 0.86}, "C13": {"Vzz_1e21_V_per_m2": 2.01, "asymmetry": 0.31}, "C14": {"Vzz_1e21_V_per_m2": 1.8, "asymmetry": 0.28}, "C15": {"Vzz_1e21_V_per_m2": -2.91, "asymmetry": 0.52}, "C16": {"Vzz_1e21_V_per_m2": -2.86, "asymmetry": 0.68}, "C17": {"Vzz_1e21_V_per_m2": 4.44, "asymmetry": 0.09}, "C18": {"Vzz_1e21_V_per_m2": 4.56, "asymmetry": 0.14}, "C19": {"Vzz_1e21_V_per_m2": 2.23, "asymmetry": 0.33}, "C20": {"Vzz_1e21_V_per_m2": -3.61, "asymmetry": 0.66}, "C21": {"Vzz_1e21_V_per_m2": 3.09, "asymmetry": 0.08}, "C22": {"Vzz_1e21_V_per_m2": 2.3, "asymmetry": 0.21}, "C23": {"Vzz_1e21_V_per_m2": 2.56, "asymmetry": 0.2}, "C24": {"Vzz_1e21_V_per_m2": 2.74, "asymmetry": 0.42}, "C25": {"Vzz_1e21_V_per_m2": 3.1, "asymmetry": 0.29}, "C26": {"Vzz_1e21_V_per_m2": 2.64, "asymmetry": 0.14}, "C27": {"Vzz_1e21_V_per_m2": 0.9, "asymmetry": 0.51}, "C28": {"Vzz_1e21_V_per_m2": -3.23, "asymmetry": 0.99}, "C29": {"Vzz_1e21_V_per_m2": -0.53, "asymmetry": 0.65}, "C30": {"Vzz_1e21_V_per_m2": 3.09, "asymmetry": 0.2}, "H1": {"Vzz_1e21_V_per_m2": 2.69, "asymmetry": 0.07, "isotope": "2H", "quadrupole_coupling_size_MHz": 0.186, "highest_NQR_line_MHz": 0.143}, "H2": {"Vzz_1e21_V_per_m2": 2.75, "asymmetry": 0.05, "isotope": "2H", "quadrupole_coupling_size_MHz": 0.19, "highest_NQR_line_MHz": 0.145}, "H3": {"Vzz_1e21_V_per_m2": 2.79, "asymmetry": 0.03, "isotope": "2H", "quadrupole_coupling_size_MHz": 0.193, "highest_NQR_line_MHz": 0.146}, "H4": {"Vzz_1e21_V_per_m2": 2.84, "asymmetry": 0.03, "isotope": "2H", "quadrupole_coupling_size_MHz": 0.196, "highest_NQR_line_MHz": 0.149}, "H5": {"Vzz_1e21_V_per_m2": 2.73, "asymmetry": 0.02, "isotope": "2H", "quadrupole_coupling_size_MHz": 0.189, "highest_NQR_line_MHz": 0.143}, "H6": {"Vzz_1e21_V_per_m2": 2.73, "asymmetry": 0.02, "isotope": "2H", "quadrupole_coupling_size_MHz": 0.189, "highest_NQR_line_MHz": 0.143}, "H7": {"Vzz_1e21_V_per_m2": 2.81, "asymmetry": 0.03, "isotope": "2H", "quadrupole_coupling_size_MHz": 0.194, "highest_NQR_line_MHz": 0.147}, "H8": {"Vzz_1e21_V_per_m2": 2.86, "asymmetry": 0.05, "isotope": "2H", "quadrupole_coupling_size_MHz": 0.198, "highest_NQR_line_MHz": 0.151}, "H9": {"Vzz_1e21_V_per_m2": 2.76, "asymmetry": 0.01, "isotope": "2H", "quadrupole_coupling_size_MHz": 0.191, "highest_NQR_line_MHz": 0.144}, "H10": {"Vzz_1e21_V_per_m2": 2.85, "asymmetry": 0.05, "isotope": "2H", "quadrupole_coupling_size_MHz": 0.197, "highest_NQR_line_MHz": 0.15}, "H11": {"Vzz_1e21_V_per_m2": 2.61, "asymmetry": 0.08, "isotope": "2H", "quadrupole_coupling_size_MHz": 0.18, "highest_NQR_line_MHz": 0.139}, "H12": {"Vzz_1e21_V_per_m2": 2.91, "asymmetry": 0.09, "isotope": "2H", "quadrupole_coupling_size_MHz": 0.201, "highest_NQR_line_MHz": 0.155}, "H13": {"Vzz_1e21_V_per_m2": 2.91, "asymmetry": 0.09, "isotope": "2H", "quadrupole_coupling_size_MHz": 0.201, "highest_NQR_line_MHz": 0.155}, "H14": {"Vzz_1e21_V_per_m2": 2.66, "asymmetry": 0.09, "isotope": "2H", "quadrupole_coupling_size_MHz": 0.184, "highest_NQR_line_MHz": 0.142}, "H15": {"Vzz_1e21_V_per_m2": 2.66, "asymmetry": 0.08, "isotope": "2H", "quadrupole_coupling_size_MHz": 0.184, "highest_NQR_line_MHz": 0.142}, "H16": {"Vzz_1e21_V_per_m2": 2.93, "asymmetry": 0.07, "isotope": "2H", "quadrupole_coupling_size_MHz": 0.203, "highest_NQR_line_MHz": 0.156}, "H17": {"Vzz_1e21_V_per_m2": 2.79, "asymmetry": 0.1, "isotope": "2H", "quadrupole_coupling_size_MHz": 0.193, "highest_NQR_line_MHz": 0.15}, "H18": {"Vzz_1e21_V_per_m2": 2.58, "asymmetry": 0.08, "isotope": "2H", "quadrupole_coupling_size_MHz": 0.179, "highest_NQR_line_MHz": 0.138}, "H19": {"Vzz_1e21_V_per_m2": 2.78, "asymmetry": 0.09, "isotope": "2H", "quadrupole_coupling_size_MHz": 0.192, "highest_NQR_line_MHz": 0.149}, "H20": {"Vzz_1e21_V_per_m2": 2.72, "asymmetry": 0.08, "isotope": "2H", "quadrupole_coupling_size_MHz": 0.188, "highest_NQR_line_MHz": 0.145}, "H21": {"Vzz_1e21_V_per_m2": 2.88, "asymmetry": 0.07, "isotope": "2H", "quadrupole_coupling_size_MHz": 0.199, "highest_NQR_line_MHz": 0.153}, "H22": {"Vzz_1e21_V_per_m2": 2.84, "asymmetry": 0.08, "isotope": "2H", "quadrupole_coupling_size_MHz": 0.196, "highest_NQR_line_MHz": 0.151}, "H23": {"Vzz_1e21_V_per_m2": 2.82, "asymmetry": 0.06, "isotope": "2H", "quadrupole_coupling_size_MHz": 0.195, "highest_NQR_line_MHz": 0.149}, "H24": {"Vzz_1e21_V_per_m2": 2.89, "asymmetry": 0.07, "isotope": "2H", "quadrupole_coupling_size_MHz": 0.2, "highest_NQR_line_MHz": 0.154}, "H25": {"Vzz_1e21_V_per_m2": 2.83, "asymmetry": 0.08, "isotope": "2H", "quadrupole_coupling_size_MHz": 0.196, "highest_NQR_line_MHz": 0.151}, "H26": {"Vzz_1e21_V_per_m2": 2.79, "asymmetry": 0.03, "isotope": "2H", "quadrupole_coupling_size_MHz": 0.193, "highest_NQR_line_MHz": 0.146}, "H27": {"Vzz_1e21_V_per_m2": 2.68, "asymmetry": 0.06, "isotope": "2H", "quadrupole_coupling_size_MHz": 0.185, "highest_NQR_line_MHz": 0.142}, "H28": {"Vzz_1e21_V_per_m2": 2.75, "asymmetry": 0.05, "isotope": "2H", "quadrupole_coupling_size_MHz": 0.19, "highest_NQR_line_MHz": 0.145}, "H29": {"Vzz_1e21_V_per_m2": 2.89, "asymmetry": 0.06, "isotope": "2H", "quadrupole_coupling_size_MHz": 0.2, "highest_NQR_line_MHz": 0.153}, "H30": {"Vzz_1e21_V_per_m2": 2.6, "asymmetry": 0.01, "isotope": "2H", "quadrupole_coupling_size_MHz": 0.18, "highest_NQR_line_MHz": 0.135}, "O1": {"Vzz_1e21_V_per_m2": 15.6, "asymmetry": 0.39, "isotope": "17O", "quadrupole_coupling_size_MHz": 9.69, "highest_NQR_line_MHz": 2.83}, "O2": {"Vzz_1e21_V_per_m2": 11.7, "asymmetry": 0.17, "isotope": "17O", "quadrupole_coupling_size_MHz": 7.25, "highest_NQR_line_MHz": 2.16}, "O3": {"Vzz_1e21_V_per_m2": 11.6, "asymmetry": 0.22, "isotope": "17O", "quadrupole_coupling_size_MHz": 7.16, "highest_NQR_line_MHz": 2.13}, "O4": {"Vzz_1e21_V_per_m2": 17.5, "asymmetry": 0.68, "isotope": "17O", "quadrupole_coupling_size_MHz": 10.8, "highest_NQR_line_MHz": 3.02}, "O5": {"Vzz_1e21_V_per_m2": 17.7, "asymmetry": 0.72, "isotope": "17O", "quadrupole_coupling_size_MHz": 11.0, "highest_NQR_line_MHz": 3.03}, "O6": {"Vzz_1e21_V_per_m2": -14.4, "asymmetry": 0.06, "isotope": "17O", "quadrupole_coupling_size_MHz": 8.89, "highest_NQR_line_MHz": 2.66}, "N": {"Vzz_1e21_V_per_m2": -10.6, "asymmetry": 0.15, "isotope": "14N", "quadrupole_coupling_size_MHz": 5.25, "highest_NQR_line_MHz": 4.14}, "S": {"Vzz_1e21_V_per_m2": 4.34, "asymmetry": 0.01, "isotope": "33S", "quadrupole_coupling_size_MHz": 7.29, "highest_NQR_line_MHz": 3.64}, "Cl": {"Vzz_1e21_V_per_m2": 34.5, "asymmetry": 0.12, "Vzz_axis": "towards a neighbouring C", "isotope": "35Cl", "quadrupole_coupling_size_MHz": 68.2, "highest_NQR_line_MHz": 34.2}}}, "structure": {"cell": {"a": 7.988, "b": 9.189, "c": 10.115, "alpha": 68.39, "beta": 78.24, "gamma": 84.27}, "sites": [["C", "1a", 0, 0, 0], ["C", "1a", 0.0043, 0.8447, 0.5839], ["C", "1a", 0.035, 0.4766, 0.8915], ["C", "1a", 0.1201, 0.4747, 1.0122], ["C", "1a", 0.1328, 0.8341, 0.2506], ["C", "1a", 0.1396, 0.1402, 0.3772], ["C", "1a", 0.1599, 0.0347, 0.0154], ["C", "1a", 0.2281, 0.9513, 0.138], ["C", "1a", 0.237, 0.2805, 0.3685], ["C", "1a", 0.2564, -0.0003, 0.4454], ["C", "1a", 0.32, 0.2129, 0.5003], ["C", "1a", 0.3251, 0.0506, 0.549], ["C", "1a", 0.3876, 0.2906, 0.5713], ["C", "1a", 0.3945, 0.9605, 0.6701], ["C", "1a", 0.4582, 0.2031, 0.6925], ["C", "1a", 0.46, 0.0374, 0.7432], ["C", "1a", 0.503, 0.8001, 0.9341], ["C", "1a", 0.5205, 0.4329, 0.7254], ["C", "1a", 0.6349, 0.429, 0.1859], ["C", "1a", 0.6721, 0.2746, 0.1965], ["C", "1a", 0.6974, 0.4846, 0.2763], ["C", "1a", 0.7709, 0.1761, 0.2931], ["C", "1a", 0.7983, 0.3879, 0.3729], ["C", "1a", 0.8368, 0.234, 0.3811], ["C", "1a", 0.9039, 0.9736, 0.566], ["C", "1a", 0.9066, 0.8824, 0.1145], ["C", "1a", 0.9353, 0.0852, 0.862], ["C", "1a", 0.9451, 0.6957, 0.7021], ["C", "1a", 0.9618, 0.135, 0.4742], ["C", "1a", 0.9706, 0.8006, 0.2404], ["H", "1a", 0.0863, 0.3838, 0.8499], ["H", "1a", 0.0362, 0.0874, 0.7703], ["H", "1a", 0.071, 0.5711, 0.0491], ["H", "1a", 0.0922, 0.3652, 0.1033], ["H", "1a", 0.123, 0.1439, 0.2717], ["H", "1a", 0.1537, 0.3825, 0.3678], ["H", "1a", 0.2587, 0.4829, 0.9783], ["H", "1a", 0.2349, 0.1252, 0.9279], ["H", "1a", 0.3332, 0.3171, 0.2695], ["H", "1a", 0.3552, 0.9754, 0.145], ["H", "1a", 0.3633, -0.0101, 0.3617], ["H", "1a", 0.3837, 0.417, 0.5334], ["H", "1a", 0.3961, 0.8339, 0.7064], ["H", "1a", 0.3679, 0.7724, 0.9538], ["H", "1a", 0.3894, 0.4809, 0.7251], ["H", "1a", 0.5564, 0.5023, 0.1098], ["H", "1a", 0.5448, 0.7678, 1.0374], ["H", "1a", 0.5804, 0.7365, 0.8695], ["H", "1a", 0.5782, 0.4608, 0.8012], ["H", "1a", 0.5958, 0.4839, 0.6169], ["H", "1a", 0.6635, 0.6027, 0.2731], ["H", "1a", 0.7989, 0.0564, 0.2983], ["H", "1a", 0.7777, 0.9617, 0.6331], ["H", "1a", 0.7818, 0.8552, 0.1046], ["H", "1a", 0.8482, 0.4318, 0.4429], ["H", "1a", 0.8994, 0.2067, 0.8504], ["H", "1a", 0.8968, 0.4659, 0.9246], ["H", "1a", 0.8222, 0.0317, 0.8568], ["H", "1a", 0.8977, 0.7101, 0.3293], ["H", "1a", 0.9715, 0.1918, 0.5507], ["O", "1a", 0.0722, 0.623, 0.7722], ["O", "1a", 0.1183, 0.5945, 0.4899], ["O", "1a", 0.3991, 0.7228, 0.3708], ["O", "1a", 0.5236, 0.2662, 0.7725], ["O", "1a", 0.5259, 0.9644, 0.8661], ["O", "1a", 0.7987, 0.6533, 0.7352], ["N", "1a", 0.1746, 0.8472, 0.5093], ["S", "1a", 0.2159, 0.733, 0.4092], ["Cl", "1a", 0.5917, 0.2053, 0.0837]], "relaxed_in": "r²SCAN+rVV10", "starting_structure": "a measured one from the Crystallography Open Database"}, "ground_state": {"method": "r²SCAN+rVV10", "program": "dft", "energy_above_hull_meV_per_atom": 230, "magnetic_order": "none"}, "notes_on_the_results": {"notes": ["By Löwdin's projections, Cl's p orbital along the axis of Vzz holds 1.27 electrons, and the two across it 1.94 each on average. These counts move charge from anions to cations, so they compare only between sites with like neighbours, and to about 0.03 electron. In our tests such counts followed large changes of a gradient, but not always those of about 10%.", "Where the asymmetry is near 1, Vzz's sign and axis say little.", "The remaining notes are on the crystal's structure and ground state.", "Its volume ends 5% smaller than in the measured structure from which it began. The calculation leaves out thermal and zero-point expansion."]}, "run_times": {"this_property": ["r²SCAN+rVV10 single point with electric field gradients (69 atoms, 60 k-points): 56 s on 16 vCPUs (AMD EPYC).", "r²SCAN+rVV10 single point (69 atoms, 60 k-points): 74 s on 16 vCPUs (AMD EPYC).", "Together these used 35 vCPU-minutes."]}}